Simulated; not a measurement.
{"formula": "GdYPt4Sn2", "space_group": "P-6m2", "property": "Mössbauer parameters", "of": {"nucleus": "119Sn"}, "method": {"name": "r²SCAN", "program": "dft", "known_error": "In our tests its isomer shifts missed 27 measured ones by 0.12 mm/s on average, and its splittings were typically a quarter off, and too large for tin(II)."}, "notes": ["The parameters are for atoms at rest. Velocities are for the γ ray of 23.87 keV. The splitting has the sign of eQVzz, for the excited level's tabulated quadrupole moment Q of −132 mb (Stone, IAEA, INDC(NDS)-0833, 2021).", "The hyperfine field rests on the calculated magnetic order, leaves out its orbital and dipolar parts, and isn't given as a value. At Sb in Pd₂MnSb it was 15% too large (Phys. Rev. C 13, OSTI 7362589).", "The isomer shift is against CaSnO₃ or SnO₂, from the density at the nucleus by a straight line that is fitted to the measured shifts of 27 sites. How well it ranks similar crystals hasn't been tested.", "Spin–orbit coupling is left out, which can move the gradients at and beside Gd, Pt and Sn. In our tests it moved some heavy elements' by next to nothing, and Bi's in Bi₂Se₃ by over half.", "The gradients are those of the magnetic state, whose order, uneven filling of the orbitals or slight distortion can give a site a gradient or an asymmetry that the structure's symmetry forbids.", "The remaining notes are on the crystal's structure and ground state.", "r²SCAN can choose the wrong magnetic order in a metal."], "caution": "The crystal's structure or ground state is in some doubt; see the notes after the results.", "values": {"sites": {"Sn": {"isomer_shift_mm_per_s": 1.51, "quadrupole_splitting_mm_per_s": -1.35, "Vzz_1e21_V_per_m2": 16.3, "asymmetry": 0.0, "Vzz_axis": "along c", "contact_hyperfine_field_T": null}}}, "structure": {"cell": {"a": 4.536, "c": 9.121}, "sites": [["Gd", "1a", 0, 0, 0], ["Y", "1d", "1/3", "2/3", 0.5], ["Pt", "2g", 0, 0, 0.3393], ["Pt", "2h", "1/3", "2/3", 0.163], ["Sn", "2i", "2/3", "1/3", 0.2516]], "relaxed_in": "r²SCAN", "starting_structure": "a calculated one from the Open Quantum Materials Database"}, "ground_state": {"method": "r²SCAN", "program": "dft", "energy_above_hull_meV_per_atom": 1, "magnetic_order": "antiferromagnetic", "kind_of_order_is_decided_in_this_method": false}, "notes_on_the_results": {"notes": ["At Sn the calculation gives a contact hyperfine field of size 1.3 T.", "By Löwdin's projections, Sn's valence shell holds 1.37 s and 2.90 p electrons, of which the p orbital along the axis of Vzz holds 0.88 electrons, and the two across it 1.01 each on average. These counts move charge from anions to cations, so they compare only between sites with like neighbours, and to about 0.03 electron. In our tests an imbalance of under 0.2 electron followed the gradient poorly. In a few test crystals an s electron was worth about +3.6 mm/s of shift, and a p electron −0.4.", "The remaining notes are on the crystal's structure and ground state.", "The magnetic order is undecided, since the lowest states are too close to rank with confidence."]}, "run_times": {"this_property": ["r²SCAN single point with electric field gradients, with its SCF unconverged (16 atoms, 588 k-points, spin-polarised): 13 min on 16 vCPUs (Intel Xeon).", "r²SCAN single point with electric field gradients, 3 runs (16 atoms, spin-polarised): from 82 s (588 k-points) to 5.2 min (384 k-points) on 16 vCPUs, summing to 9.2 min.", "r²SCAN single point (16 atoms, 432 k-points, spin-polarised): 1.8 min on 16 vCPUs (AMD EPYC).", "Together these used 6.5 vCPU-hours."]}}